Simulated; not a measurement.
{"material": "amorphous Hf₅₄Al₄₆ oxynitride with 50% N", "nominal_atomic_percent": {"Al": 19.04, "Hf": 22.35, "N": 29.3, "O": 29.3}, "how_its_cells_were_made": "The learned potential PET-MAD-S 1.6 cooled 6 melts of about 99 atoms (starting temperature 4300 to 4400 K) at 94 to 97 K/ps, with its pressure corrected to DFT's, to 45% of their starting temperature, and then to 300 K in a few ps. VASP, in r²SCAN+rVV10 without spin, then relaxed each glass's atoms and volume at 0 K. Springs kept the hot anions from pairing. So fast a quench leaves more disorder than a real glass has, and the composition may really crystallise or unmix.", "cell": "Number 2 of 6. One cell's values scatter about the glass's.", "atoms_in_the_cell": {"Al": 19, "Hf": 22, "N": 29, "O": 29}, "structure": {"method": "A learned potential's quench, last relaxed in r²SCAN+rVV10 by our DFT code.", "cubic_cell_side_angstrom": 10.726, "positions_angstrom": {"Al": [[9.38, 1.15, 0.11], [2.7, 3.0, 2.81], [3.44, 3.65, 8.15], [4.5, 0.8, 4.32], [5.65, 2.81, 2.49], [5.8, 9.05, 2.76], [3.85, 0.21, 1.55], [1.71, 10.28, 0.11], [5.78, 6.1, 1.59], [2.6, 4.87, 1.05], [6.57, 9.74, 5.71], [7.23, 9.62, 10.5], [8.48, 7.23, 1.16], [4.23, 9.36, 9.23], [7.36, 0.68, 8.24], [0.96, 1.9, 8.98], [4.53, 0.91, 6.97], [8.27, 7.71, 3.81], [4.52, 3.71, 5.3]], "Hf": [[7.93, 6.67, 9.22], [1.87, 2.11, 5.77], [5.88, 6.34, 5.97], [4.71, 5.99, 9.46], [0.6, 8.07, 3.94], [9.45, 6.51, 6.33], [2.24, 9.41, 6.27], [4.45, 1.91, 10.13], [9.76, 10.15, 5.95], [0.43, 7.36, 1.02], [7.56, 2.24, 5.43], [0.49, 0.6, 3.02], [10.32, 3.86, 7.32], [3.35, 6.74, 3.45], [1.63, 6.64, 9.03], [7.82, 0.5, 2.82], [10.1, 4.29, 0.39], [0.25, 4.32, 4.19], [6.69, 3.93, 7.91], [9.87, 9.31, 9.18], [2.08, 6.07, 6.23], [7.9, 4.62, 3.56]], "N": [[7.27, 2.46, 3.37], [4.6, 10.28, 3.07], [0.27, 5.77, 7.65], [9.7, 7.83, 2.51], [7.75, 6.28, 4.96], [8.52, 8.32, 10.44], [0.83, 8.67, 10.23], [2.55, 7.88, 4.94], [9.25, 3.84, 5.26], [4.04, 5.54, 5.19], [3.52, 10.6, 10.42], [5.25, 1.63, 1.18], [3.02, 5.41, 8.2], [0.3, 6.29, 4.94], [1.81, 7.55, 2.37], [0.71, 10.11, 4.75], [6.3, 3.91, 5.9], [1.2, 2.4, 3.75], [8.38, 0.16, 9.67], [5.03, 3.8, 9.21], [5.88, 0.73, 5.6], [1.34, 4.03, 5.98], [1.96, 0.19, 1.83], [9.07, 5.87, 0.04], [1.18, 5.59, 0.18], [9.51, 0.55, 1.85], [3.74, 2.65, 6.64], [4.23, 2.61, 3.77], [6.2, 6.05, 7.99]], "O": [[0.02, 3.35, 9.27], [1.86, 7.83, 7.4], [7.41, 6.65, 2.42], [5.07, 7.44, 2.64], [8.87, 2.78, 0.28], [6.07, 4.56, 2.44], [3.59, 7.69, 9.46], [7.97, 2.25, 7.53], [0.34, 0.64, 10.05], [6.9, 9.72, 1.51], [2.82, 3.12, 1.04], [5.63, 1.18, 8.46], [4.14, 5.69, 0.85], [7.84, 10.23, 6.92], [6.38, 6.49, 10.68], [0.5, 1.78, 7.23], [7.2, 9.24, 3.98], [3.74, 10.09, 7.63], [0.25, 9.86, 7.47], [2.62, 2.36, 9.08], [2.34, 4.83, 2.9], [3.18, 0.44, 5.48], [9.68, 4.54, 2.53], [9.38, 8.36, 5.22], [8.85, 0.71, 4.64], [9.07, 7.82, 7.9], [5.97, 9.25, 9.4], [5.68, 8.28, 5.99], [8.54, 4.98, 7.9]]}}, "density": {"method": "The volume that VASP's r²SCAN+rVV10 gave after the learned potential's quench.", "known_error": "It was 4% from the measured density (root mean square) in 45 oxide glasses and dense films.", "g_per_cm3": 7.15}, "thermal_conductivity": {"method": "Calculated by the harmonic theory of Allen and Feldman, in r²SCAN+rVV10 without spin, by our plane-wave PAW DFT code. That relaxed the cell's atoms again at its volume, to 0.003 eV/Å, and found its force constants by perturbation theory, at 500 eV and Γ. They were interpolated to 4×4×4 wavevectors, with the long-ranged forces of the Born charges. A mode's diffusivity sums its couplings to the others by the heat flux, and we gave that sum's delta function a Gaussian's standard deviation of 1.4 meV, which is four spacings of the lower half of the modes. The modes have Bose–Einstein statistics, and the structure is frozen at every temperature. Anharmonicity, the long free paths of sound waves, any electrons' heat and a film's interfaces are left out.", "known_error": "It usually reads low, and it failed its check on films. For about 55 bulk oxide glasses at room temperature, it gave a median 0.8 of the measured value, and 0.65 to 1.1 for eight in ten. About a quarter of those were measured as diffusivities, which we multiplied by our own heat capacities. For 19 oxide and nitride films the median was 0.8 too, but that range was 0.5 to 1.6, and it predicted the changes between one laboratory's films no better than assuming none. In–Zn and In–Ga–Zn oxides read 0.45 to 0.75, and no oxide of Hf or Zr could be checked. Other temperatures are nearly unchecked, and the cold values can be much lower still, as Si₃N₄'s was at 100 K.", "at_300_k_w_per_m_k": 0.77, "along_x_y_and_z_at_300_k_w_per_m_k": [0.719, 0.766, 0.826], "by_temperature_w_per_m_k": {"100 K": 0.333, "150 K": 0.482, "200 K": 0.605, "250 K": 0.7, "300 K": 0.77, "400 K": 0.862, "500 K": 0.915, "600 K": 0.948}}, "dielectric_response": {"method": "Perturbation theory in r²SCAN+rVV10 by our DFT code, on a shifted 2×2×2 mesh, with the ions' part from the harmonic modes at Γ. One soft mode can dominate that part in a cell.", "known_error": "These weren't themselves checked against measurements. In 356 oxide cells both constants were a median 2% above those of a method in VASP, whose static constant erred by about 25% against measured oxides. That one was 1.6 to 1.8 times too high for five of nine films with much La or Zr, and only 0.4 to 0.6 of the four highest measured constants, those of Nb₂O₅, SrTa₂O₆, LaLuO₃ and a bismuth borate.", "electronic_dielectric_constant": 4.84, "static_dielectric_constant": 15.9, "mean_born_charges_e": {"Al": 2.83, "Hf": 4.47, "N": -2.87, "O": -2.38}}, "run_times": ["r²SCAN+rVV10 relaxation, perturbation theory with a field and Allen–Feldman sums in our DFT code (99 atoms): 608 s on 16 vCPUs (AMD EPYC)."]}